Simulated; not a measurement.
{"material": "amorphous Zr₂Al₂O₇", "nominal_atomic_percent": {"Al": 18.18, "O": 63.64, "Zr": 18.18}, "how_its_cells_were_made": "The learned potential PET-MAD-S 1.6 cooled 6 melts of about 99 atoms (starting temperature 3500 to 3900 K) at 78 to 86 K/ps, with its pressure corrected to DFT's, to 45% of their starting temperature, and then to 300 K in a few ps. VASP, in r²SCAN+rVV10 without spin, then relaxed each glass's atoms and volume at 0 K. Springs kept the hot anions from pairing. So fast a quench leaves more disorder than a real glass has, and the composition may really crystallise or unmix.", "cell": "Number 6 of 6. One cell's values scatter about the glass's.", "atoms_in_the_cell": {"Al": 18, "O": 63, "Zr": 18}, "structure": {"method": "A learned potential's quench, last relaxed in r²SCAN+rVV10 by our DFT code.", "cubic_cell_side_angstrom": 10.412, "positions_angstrom": {"Al": [[7.57, 8.94, 5.23], [9.29, 10.07, 3.37], [5.49, 6.46, 8.96], [10.18, 4.89, 9.05], [8.43, 6.83, 7.46], [4.52, 8.53, 4.98], [0.11, 8.26, 5.41], [2.79, 5.2, 9.15], [5.93, 3.57, 10.15], [1.55, 2.42, 8.61], [5.69, 10.33, 7.34], [0.32, 0.68, 6.09], [10.05, 4.58, 1.76], [9.6, 1.96, 2.02], [1.06, 7.57, 8.74], [7.14, 4.39, 7.43], [1.67, 10.17, 3.27], [7.25, 5.75, 1.87]], "O": [[6.15, 4.78, 8.93], [2.65, 1.24, 2.57], [5.57, 4.41, 6.38], [2.96, 3.9, 2.69], [5.29, 4.43, 3.6], [10.38, 3.15, 8.83], [3.52, 2.04, 4.98], [1.89, 9.29, 1.55], [7.08, 2.26, 10.14], [5.56, 9.51, 3.85], [8.36, 4.12, 1.88], [0.48, 3.13, 2.25], [9.41, 10.19, 9.13], [5.2, 1.88, 2.01], [4.59, 2.39, 10.08], [9.2, 0.01, 5.08], [1.68, 1.27, 7.3], [5.65, 6.78, 2.69], [1.64, 9.35, 9.28], [9.54, 1.63, 0.33], [2.29, 7.84, 7.46], [0.35, 8.77, 3.68], [4.19, 9.86, 9.27], [4.45, 9.24, 6.63], [1.23, 5.66, 8.31], [7.57, 7.19, 0.91], [6.23, 7.77, 5.4], [10.39, 5.43, 0.32], [6.79, 10.36, 8.76], [9.47, 1.53, 6.95], [3.96, 6.02, 8.1], [1.85, 1.61, 10.19], [7.88, 3.6, 4.66], [4.79, 7.1, 0.06], [0.62, 6.55, 5.55], [10.36, 5.88, 2.92], [9.92, 8.55, 0.7], [4.74, 9.7, 1.39], [9.69, 7.55, 8.57], [6.07, 1.81, 4.49], [8.31, 1.45, 3.07], [7.27, 9.84, 0.79], [0.93, 9.48, 6.37], [8.86, 7.94, 6.01], [3.27, 4.61, 0.32], [7.75, 5.66, 6.2], [6.94, 10.33, 6.13], [1.93, 7.09, 10.24], [7.99, 8.9, 3.43], [2.76, 6.94, 2.23], [5.99, 4.56, 1.21], [8.67, 5.15, 8.27], [7.75, 5.94, 3.59], [4.57, 1.28, 7.41], [3.93, 6.81, 5.04], [6.98, 7.4, 8.45], [7.36, 2.65, 7.38], [0.07, 0.4, 2.28], [2.61, 4.25, 5.69], [2.84, 3.57, 8.3], [0.1, 3.74, 4.92], [3.12, 9.59, 4.23], [1.06, 1.09, 4.53]], "Zr": [[6.07, 5.83, 4.86], [0.43, 10.39, 0.23], [3.38, 8.59, 0.24], [8.65, 1.67, 8.86], [5.68, 0.58, 10.36], [7.93, 1.7, 5.54], [2.72, 9.88, 7.54], [9.36, 5.26, 4.73], [4.1, 5.51, 2.05], [2.53, 6.16, 6.31], [6.39, 8.61, 2.18], [0.85, 7.31, 1.71], [6.7, 3.06, 2.98], [4.08, 3.04, 6.64], [4.46, 0.79, 3.64], [3.12, 2.58, 1.08], [1.8, 2.96, 4.14], [8.23, 8.58, 9.83]]}}, "density": {"method": "The volume that VASP's r²SCAN+rVV10 gave after the learned potential's quench.", "known_error": "It was 4% from the measured density (root mean square) in 45 oxide glasses and dense films.", "g_per_cm3": 4.61}, "thermal_conductivity": {"method": "Calculated by the harmonic theory of Allen and Feldman, in r²SCAN+rVV10 without spin, by our plane-wave PAW DFT code. That relaxed the cell's atoms again at its volume, to 0.003 eV/Å, and found its force constants by perturbation theory, at 500 eV and Γ. They were interpolated to 4×4×4 wavevectors, with the long-ranged forces of the Born charges. A mode's diffusivity sums its couplings to the others by the heat flux, and we gave that sum's delta function a Gaussian's standard deviation of 1.3 meV, which is four spacings of the lower half of the modes. The modes have Bose–Einstein statistics, and the structure is frozen at every temperature. Anharmonicity, the long free paths of sound waves, any electrons' heat and a film's interfaces are left out.", "known_error": "It usually reads low, and it failed its check on films. For about 55 bulk oxide glasses at room temperature, it gave a median 0.8 of the measured value, and 0.65 to 1.1 for eight in ten. About a quarter of those were measured as diffusivities, which we multiplied by our own heat capacities. For 19 oxide and nitride films the median was 0.8 too, but that range was 0.5 to 1.6, and it predicted the changes between one laboratory's films no better than assuming none. In–Zn and In–Ga–Zn oxides read 0.45 to 0.75, and no oxide of Hf or Zr could be checked. Other temperatures are nearly unchecked, and the cold values can be much lower still, as Si₃N₄'s was at 100 K.", "cautions": ["Some of these results are doubtful; see the notes after them."], "at_300_k_w_per_m_k": 1.21, "along_x_y_and_z_at_300_k_w_per_m_k": [1.38, 1.19, 1.06], "by_temperature_w_per_m_k": {"100 K": 0.534, "150 K": 0.783, "200 K": 0.971, "250 K": 1.11, "300 K": 1.21, "400 K": 1.33, "500 K": 1.4, "600 K": 1.45}, "notes_on_the_results": {"cautions": ["In this cell, some interpolated modes away from Γ are imaginary, and are left out.", "In this cell, halving or doubling the Gaussian changes the value at 100 K by 12%."]}}, "dielectric_response": {"method": "Perturbation theory in r²SCAN+rVV10 by our DFT code, on a shifted 2×2×2 mesh, with the ions' part from the harmonic modes at Γ. One soft mode can dominate that part in a cell.", "known_error": "These weren't themselves checked against measurements. In 356 oxide cells both constants were a median 2% above those of a method in VASP, whose static constant erred by about 25% against measured oxides. That one was 1.6 to 1.8 times too high for five of nine films with much La or Zr, and only 0.4 to 0.6 of the four highest measured constants, those of Nb₂O₅, SrTa₂O₆, LaLuO₃ and a bismuth borate.", "electronic_dielectric_constant": 3.94, "static_dielectric_constant": 22.9, "mean_born_charges_e": {"Al": 2.97, "O": -2.27, "Zr": 4.96}}, "run_times": ["r²SCAN+rVV10 relaxation, perturbation theory with a field and Allen–Feldman sums in our DFT code (99 atoms): 469 s on 16 vCPUs (AMD EPYC)."]}